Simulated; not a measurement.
{"formula": "ZrTe3O8", "space_group": "Ia-3", "property": "orbital make-up of the electronic states", "method": {"name": "r²SCAN, with Löwdin's projections of the states", "program": "our DFT code", "known_error": "In our tests on 61 crystals, our DFT code and VASP agreed within 0.05 eV on a centre and 1 point on a share nine times in ten, but another choice of orbitals often changes a share by 10 to 60% of itself, and typically moves a centre by 0.1 eV, or by 0.3 for an early metal's d and 0.7 for a metal's p."}, "notes": ["Our DFT code projects the states on free atoms' orbitals, made orthogonal by Löwdin's method, and our own script averages over energy, so counts and shares are approximate.", "A shell's centre is the mean energy of the middle 80% of its filled states, over all its element's atoms, and its marks are the means around their 10% and 90% points. Its count includes its share of the bonds, so a formally empty shell has one too.", "What a shell has below the lowest energy that is counted, as in the 2s bands of N, O and F, is left out, so its count can be short.", "Energies are from the valence-band top, and states are counted down to −12 eV, or −17 for Te 5s. A shell may have gaps between its marks, so its centre is a mean and needn't be a level. Weight in a distant band can pull a mark far out, and the centre too.", "The shares of the highest filled and the lowest empty state are means over any states that are degenerate with them. Those within 0.3 eV can differ, since a flatter band nearby can outweigh that state.", "The rest of the states lies in shells that aren't named, such as most elements' outer s, or in no orbital, as between the atoms. Most metals' empty p shells aren't projected on, so their neighbours' counts and shares take in part of that weight.", "These states are calculated without spin–orbit coupling, which would split Te 5p.", "The remaining notes are on the crystal's structure and ground state.", "The gap in r²SCAN is typically 20 to 30% too narrow, by our tests.", "With spin–orbit coupling a gap in r²SCAN is usually too narrow, so it needn't be nearer the real one than the gap without."], "caution": "The crystal's structure or ground state is in some doubt; see the notes after the results.", "structure": {"cell": {"a": 11.391}, "sites": [["Zr", "8a", 0, 0, 0], ["Te", "24d", 0.203, 0, 0.25], ["O", "16c", 0.1667, 0.1667, 0.1667], ["O", "48e", 0.0637, 0.1394, 0.5996]], "relaxed_in": "r²SCAN", "starting_structure": "a measured one from the Crystallography Open Database"}, "values": {"filled_shells": {"Zr 4d": {"electrons_per_atom": 1.7, "centre_eV": -3.32, "lower_mark_eV": -6.1, "upper_mark_eV": -1.1}, "Te 5s": {"electrons_per_atom": 1.4, "centre_eV": -7.78, "lower_mark_eV": -10.0, "upper_mark_eV": -0.6}, "Te 5p": {"electrons_per_atom": 1.9, "centre_eV": -3.86, "lower_mark_eV": -5.7, "upper_mark_eV": -0.8}, "O 2p": {"electrons_per_atom": 5.0, "centre_eV": -2.28, "lower_mark_eV": -5.6, "upper_mark_eV": -0.4}}, "shares_within_0.3_eV_of_the_valence_band_top_percent": {"O 2p": 74, "Te 5p": 12, "Te 5s": 11, "Zr 4d": 1, "the rest": 2}, "shares_within_0.3_eV_of_the_conduction_band_bottom_percent": {"Te 5p": 50, "Zr 4d": 25, "O 2p": 10, "Te 5s": 1, "the rest": 14}, "shares_of_the_highest_filled_state_percent": {"O 2p": 68, "Te 5s": 16, "Te 5p": 13, "the rest": 3}, "shares_of_the_lowest_empty_state_percent": {"Te 5p": 53, "Zr 4d": 24, "O 2p": 6, "Te 5s": 1, "the rest": 16}}, "ground_state": {"method": "r²SCAN", "program": "our DFT code", "energy_above_hull_meV_per_atom": 0, "magnetic_order": "none"}, "notes_on_the_results": {"notes": ["The remaining notes are on the crystal's structure and ground state.", "The ground state's band edges weren't searched for again with spin–orbit coupling, so its gap with that may be too wide."]}, "run_times": {"this_property": ["Our DFT code, r²SCAN single point with density of states (48 atoms, 3×3×3 k-mesh, 7×7×7 k-mesh for the density of states): 52 s on 16 vCPUs (AMD EPYC)."]}}